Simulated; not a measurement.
{"formula": "Cu2CdGeTe4", "space_group": "I-42m", "property": "orbital make-up of the electronic states", "method": {"name": "r²SCAN+rVV10, with Löwdin's projections of the states", "program": "our DFT code", "known_error": "In our tests on 61 crystals, our DFT code and VASP agreed within 0.05 eV on a centre and 1 point on a share nine times in ten, but another choice of orbitals often changes a share by 10 to 60% of itself, and typically moves a centre by 0.1 eV, or by 0.3 for an early metal's d and 0.7 for a metal's p."}, "notes": ["Our DFT code projects the states on free atoms' orbitals, made orthogonal by Löwdin's method, and our own script averages over energy, so counts and shares are approximate.", "A shell's centre is the mean energy of the middle 80% of its filled states, over all its element's atoms, and its marks are the means around their 10% and 90% points. Its count includes its share of the bonds, so a formally empty shell has one too.", "In our tests against measurement (in arXiv:1505.05245 and arXiv:2007.11150), r²SCAN put the d states of Zn and Cd 1.6 to 3.2 eV too high.", "Energies are from the valence-band top, and states are counted down to −12 eV, or −17 for Cd 4d, Ge 4s, Ge 4p, Te 5s and Te 5p. A shell may have gaps between its marks, so its centre is a mean and needn't be a level. Weight in a distant band can pull a mark far out, and the centre too.", "The shares of the highest filled and the lowest empty state are means over any states that are degenerate with them. Those within 0.3 eV can differ, since a flatter band nearby can outweigh that state.", "The rest of the states lies in shells that aren't named, such as most elements' outer s, or in no orbital, as between the atoms. Most metals' empty p shells aren't projected on, so their neighbours' counts and shares take in part of that weight.", "These states are calculated without spin–orbit coupling, which would split Te 5p, and could mix or swap the make-up of the band edges.", "The remaining notes are on the crystal's structure and ground state.", "r²SCAN+rVV10 puts Cu's and Ag's filled d levels too high, so such a compound's gap is typically 0.6 to 1.1 eV too narrow, and can close.", "With spin–orbit coupling a gap in r²SCAN+rVV10 is usually too narrow, so it needn't be nearer the real one than the gap without."], "values": {"filled_shells": {"Cu 3d": {"electrons_per_atom": 9.8, "centre_eV": -2.45, "lower_mark_eV": -3.6, "upper_mark_eV": -1.3}, "Cd 4d": {"electrons_per_atom": 10.0, "centre_eV": -9.11, "lower_mark_eV": -9.3, "upper_mark_eV": -8.9}, "Ge 4s": {"electrons_per_atom": 1.5, "centre_eV": -9.72, "lower_mark_eV": -13.0, "upper_mark_eV": -5.6}, "Ge 4p": {"electrons_per_atom": 2.4, "centre_eV": null, "lower_mark_eV": null, "upper_mark_eV": -1.8}, "Te 5s": {"electrons_per_atom": 1.8, "centre_eV": -11.76, "lower_mark_eV": -13.0, "upper_mark_eV": -7.1}, "Te 5p": {"electrons_per_atom": 4.6, "centre_eV": -3.28, "lower_mark_eV": -5.7, "upper_mark_eV": -0.9}}, "shares_within_0.3_eV_of_the_valence_band_top_percent": {"Te 5p": 64, "Cu 3d": 29, "Ge 4p": 2, "Te 5s": 1, "Cd 4d": 1, "the rest": 3}, "shares_within_0.3_eV_of_the_conduction_band_bottom_percent": {"Te 5p": 53, "Ge 4s": 22, "Cu 3d": 6, "Te 5s": 5, "Ge 4p": 1, "the rest": 13}, "shares_of_the_highest_filled_state_percent": {"Te 5p": 66, "Cu 3d": 28, "Te 5s": 1, "Ge 4p": 1, "Cd 4d": 1, "the rest": 3}, "shares_of_the_lowest_empty_state_percent": {"Te 5p": 48, "Ge 4s": 23, "Te 5s": 6, "Cu 3d": 6, "Ge 4p": 1, "the rest": 17}}, "structure": {"cell": {"a": 6.151, "c": 11.918}, "sites": [["Cu", "4d", 0, 0.5, 0.25], ["Cd", "2a", 0, 0, 0], ["Ge", "2b", 0, 0, 0.5], ["Te", "8i", 0.2359, 0.2359, 0.3622]], "relaxed_in": "r²SCAN+rVV10", "starting_structure": "a calculated one from the Materials Project"}, "ground_state": {"method": "r²SCAN+rVV10", "program": "our DFT code", "energy_above_hull_meV_per_atom": 13, "magnetic_order": "none"}, "notes_on_the_results": {"notes": ["Part of Ge 4p lies far down, among the s bands, which pull its lower mark down to −11.9 eV, and can pull its centre too, which comes out at −5.04 eV, so neither is given as a value."]}, "run_times": {"this_property": ["Our DFT code, r²SCAN+rVV10 single point with density of states (8 atoms, 6×6×6 k-mesh, 10×10×10 k-mesh for the density of states): 26 s on 16 vCPUs (AMD EPYC)."]}}